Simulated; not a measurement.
{"material": "La(001) on TiSi-ended Ti₅Si₃(0001) (Mn₅Si₃ structure)", "family": "metal films on silicides and a germanide", "design": {"metal": "La(001)", "substrate": "Ti5Si3(0001):TiSi"}, "interface": "La(001) on TiSi-ended Ti₅Si₃(0001) (Mn₅Si₃ structure)", "metal_structure": "fcc", "model": "A clean film on a clean face, at 0 K. It is strained to a common cell with at least six of its atoms to a layer, and never to a smaller one or a multiple of that, even where the two lattices match, so it usually meets the face at many different sites. The work of adhesion is the work to part them, or twice the metal's surface energy if that is less. The contact angle follows from it by the Young–Dupré equation.", "method": "r²SCAN+rVV10 with PAW at 450 eV, in the DFT code. The learned potential PET-MAD searched for the face's reconstruction and the film's placing, and DFT relaxed the lowest that it found, with the ceramic's lower half held and the film's outer layers rigid. There is no dipole correction. Each material's crystal and surface energy, and an insulator's band edges, were calculated once beforehand, and aren't among this design's timed runs.", "check_against_measurements": {"summary": "No measurement of wetting was found for these crystals, so the values are unchecked. On insulating oxides and halides, the same method's changes were 0.73 J/m² off, against 0.84 for predicting none.", "properties": {}}, "warnings": ["This face's ending names its highest atoms, or an ionic crystal's highest cation, which needn't make up its whole outer plane."], "caution": "Some of these results are doubtful; see the notes after them.", "work_of_adhesion_J_per_m2": 1.68, "work_to_part_J_per_m2": 2.61, "work_to_part_before_sides_relax_J_per_m2": 2.97, "work_to_part_by_PET_MAD_J_per_m2": 2.29, "given_back_as_sides_relax_J_per_m2": {"film": 0.29, "ceramic": 0.07}, "contact_angle_degrees": 0, "metal_surface_energy_J_per_m2": 0.84, "ceramic_surface_energy_mean_of_both_faces_J_per_m2": 2.35, "first_layer_above_highest_ceramic_atom_angstrom": 2.13, "first_layer_to_nearest_ceramic_atom": {"La–Ti": {"least_angstrom": 2.78, "mean_angstrom": 3.25, "film_atoms": 10, "film_atoms_near_the_least": 3, "near_means_within_angstrom": 0.35}, "La–Si": {"least_angstrom": 2.95, "mean_angstrom": 3.19, "film_atoms": 10, "film_atoms_near_the_least": 7, "near_means_within_angstrom": 0.35}}, "in_the_top_angstrom_of_a_cell_of_the_bare_face": "3 Si and 3 Ti", "area_angstrom2": 143.5, "film_principal_strains": [0.0441, 0.0047], "angle_as_laid_between_film_shortest_in_plane_bond_and_face_shortest_repeat_degrees": 0.0, "k_mesh": [4, 2, 1], "crystals": ["Ti₅Si₃ is indexed in P63/mcm, with a = 7.432 Å, c = 5.100 Å, as DFT relaxed it. It started from the Crystallography Open Database's entry 1541130, which PET-MAD relaxed first."], "structure_relaxed_by_PET_MAD": {"cell_angstrom": [[-3.716, -6.436, 0.0], [14.864, -12.872, 0.0], [0.0, 0.0, 30.312]], "elements": ["Ti", "Ti", "Ti", "Ti", "Ti", "Ti", "Ti", "Ti", "Ti", "Si", "Si", "Si", "Si", "Si", "Si", "Si", "Si", "Si", "Ti", "Ti", "Ti", "Ti", "Ti", "Ti", "Ti", "Ti", "Ti", "Ti", "Ti", "Ti", "Ti", "Ti", "Ti", "Si", "Si", "Si", "Si", "Si", "Si", "Si", "Si", "Si", "Ti", "Ti", "Ti", "Ti", "Ti", "Ti", "Ti", "Ti", "Ti", "Ti", "Ti", "Ti", "Ti", "Ti", "Ti", "Si", "Si", "Si", "Si", "Si", "Si", "Si", "Si", "Si", "Ti", "Ti", "Ti", "Ti", "Ti", "Ti", "Ti", "Ti", "Ti", "Ti", "Ti", "Ti", "Ti", "Ti", "Ti", "Si", "Si", "Si", "Si", "Si", "Si", "Si", "Si", "Si", "Ti", "Ti", "Ti", "Ti", "Ti", "Ti", "La", "La", "La", "La", "La", "La", "La", "La", "La", "La", "La", "La", "La", "La", "La", "La", "La", "La", "La", "La", "La", "La", "La", "La", "La", "La", "La", "La", "La", "La", "La", "La", "La", "La", "La", "La", "La", "La", "La", "La"], "positions_angstrom": [[9.263, -12.893, 14.288], [-1.931, -6.433, 14.264], [5.521, -6.46, 14.391], [10.239, -17.738, 14.293], [2.813, -4.845, 14.228], [6.55, -11.365, 14.258], [-0.894, -1.573, 14.301], [2.835, -7.987, 14.402], [6.536, -14.453, 14.267], [11.965, -12.888, 14.463], [0.795, -6.384, 14.541], [4.521, -12.918, 14.532], [8.882, -15.404, 14.48], [1.468, -2.52, 14.61], [5.209, -9.025, 14.571], [-2.286, -3.902, 14.447], [1.453, -10.328, 14.519], [8.927, -10.395, 14.442], [11.136, -15.012, 13.27], [-0.017, -8.561, 13.31], [7.436, -8.613, 13.288], [11.173, -10.74, 13.268], [0.013, -4.262, 13.29], [3.726, -10.752, 13.318], [13.017, -12.87, 11.876], [1.863, -6.428, 11.908], [5.558, -12.888, 11.885], [8.357, -14.478, 11.878], [0.931, -1.607, 11.893], [4.648, -8.06, 11.935], [-2.785, -4.827, 11.868], [4.643, -4.829, 11.907], [8.36, -11.28, 11.866], [10.368, -12.876, 11.877], [-0.781, -6.43, 11.885], [6.634, -6.447, 11.934], [9.685, -16.769, 11.878], [2.253, -3.887, 11.859], [5.964, -10.353, 11.88], [-1.466, -2.537, 11.894], [2.255, -8.972, 11.954], [9.679, -8.99, 11.881], [11.15, -10.729, 10.591], [-0.002, -4.287, 10.598], [3.702, -10.73, 10.62], [11.15, -15.019, 10.592], [0.016, -8.576, 10.609], [7.423, -8.58, 10.605], [9.289, -12.872, 9.332], [-1.859, -6.436, 9.332], [5.573, -6.436, 9.332], [10.219, -17.7, 9.332], [2.787, -4.828, 9.332], [6.503, -11.264, 9.332], [-0.929, -1.608, 9.332], [2.787, -8.044, 9.332], [6.503, -14.481, 9.332], [11.949, -12.872, 9.332], [0.801, -6.436, 9.332], [4.517, -12.872, 9.332], [8.889, -15.396, 9.332], [1.457, -2.524, 9.332], [5.173, -8.96, 9.332], [-2.259, -3.912, 9.332], [1.457, -10.348, 9.332], [8.889, -10.348, 9.332], [11.148, -15.017, 8.001], [-0.0, -8.581, 8.001], [7.432, -8.581, 8.001], [11.148, -10.727, 8.001], [0.001, -4.291, 8.001], [3.716, -10.727, 8.001], [12.989, -12.872, 6.938], [1.842, -6.436, 6.938], [5.557, -12.872, 6.938], [8.369, -14.496, 6.937], [0.937, -1.623, 6.937], [4.653, -8.059, 6.937], [-2.778, -4.812, 6.937], [4.653, -4.812, 6.937], [8.369, -11.248, 6.937], [10.355, -12.872, 6.653], [-0.793, -6.436, 6.653], [6.639, -6.436, 6.653], [9.686, -16.777, 6.653], [2.255, -3.905, 6.653], [5.971, -10.341, 6.653], [-1.462, -2.532, 6.656], [2.254, -8.968, 6.656], [9.686, -8.968, 6.656], [11.147, -10.726, 5.5], [-0.001, -4.29, 5.5], [3.715, -10.726, 5.5], [11.148, -15.017, 5.5], [0.0, -8.581, 5.5], [7.432, -8.581, 5.5], [11.335, -19.355, 16.875], [10.878, -23.459, 16.598], [14.095, -24.789, 17.036], [15.894, -27.232, 17.458], [18.868, -28.11, 16.6], [25.921, -27.83, 16.546], [14.976, -21.333, 16.601], [18.483, -23.765, 16.619], [18.503, -32.196, 16.858], [22.423, -30.109, 16.548], [10.665, -17.232, 19.363], [9.296, -20.758, 19.478], [12.749, -22.039, 19.573], [15.93, -24.147, 19.609], [19.149, -26.244, 19.649], [22.427, -27.822, 19.616], [10.53, -25.066, 19.492], [13.592, -27.288, 19.649], [17.326, -29.875, 19.589], [20.86, -31.388, 19.352], [11.737, -19.705, 22.196], [9.879, -22.923, 22.196], [13.223, -24.854, 22.196], [16.568, -26.785, 22.196], [19.912, -28.716, 22.196], [23.256, -30.647, 22.196], [15.081, -21.636, 22.196], [18.426, -23.567, 22.196], [18.054, -31.934, 22.196], [21.398, -33.865, 22.196], [10.994, -17.131, 24.812], [9.136, -20.349, 24.812], [12.48, -22.28, 24.812], [15.824, -24.21, 24.812], [19.169, -26.141, 24.812], [22.513, -28.072, 24.812], [10.622, -25.498, 24.812], [13.966, -27.429, 24.812], [17.311, -29.359, 24.812], [20.655, -31.29, 24.812]]}, "structure_relaxed_by_DFT": {"cell_angstrom": [[-3.716, -6.436, 0.0], [14.864, -12.872, 0.0], [0.0, 0.0, 30.312]], "elements": ["Ti", "Ti", "Ti", "Ti", "Ti", "Ti", "Ti", "Ti", "Ti", "Si", "Si", "Si", "Si", "Si", "Si", "Si", "Si", "Si", "Ti", "Ti", "Ti", "Ti", "Ti", "Ti", "Ti", "Ti", "Ti", "Ti", "Ti", "Ti", "Ti", "Ti", "Ti", "Si", "Si", "Si", "Si", "Si", "Si", "Si", "Si", "Si", "Ti", "Ti", "Ti", "Ti", "Ti", "Ti", "Ti", "Ti", "Ti", "Ti", "Ti", "Ti", "Ti", "Ti", "Ti", "Si", "Si", "Si", "Si", "Si", "Si", "Si", "Si", "Si", "Ti", "Ti", "Ti", "Ti", "Ti", "Ti", "Ti", "Ti", "Ti", "Ti", "Ti", "Ti", "Ti", "Ti", "Ti", "Si", "Si", "Si", "Si", "Si", "Si", "Si", "Si", "Si", "Ti", "Ti", "Ti", "Ti", "Ti", "Ti", "La", "La", "La", "La", "La", "La", "La", "La", "La", "La", "La", "La", "La", "La", "La", "La", "La", "La", "La", "La", "La", "La", "La", "La", "La", "La", "La", "La", "La", "La", "La", "La", "La", "La", "La", "La", "La", "La", "La", "La"], "positions_angstrom": [[9.253, -12.891, 14.246], [-1.902, -6.419, 14.249], [5.545, -6.452, 14.31], [10.248, -17.749, 14.238], [2.793, -4.807, 14.163], [6.556, -11.345, 14.225], [-0.907, -1.575, 14.265], [2.843, -7.985, 14.355], [6.53, -14.463, 14.254], [11.948, -12.881, 14.458], [0.805, -6.38, 14.518], [4.515, -12.894, 14.46], [8.895, -15.414, 14.469], [1.453, -2.503, 14.605], [5.214, -9.005, 14.51], [-2.283, -3.877, 14.431], [1.449, -10.329, 14.492], [8.943, -10.384, 14.419], [11.128, -15.005, 13.22], [-0.026, -8.548, 13.267], [7.443, -8.611, 13.237], [11.184, -10.74, 13.216], [0.021, -4.249, 13.247], [3.724, -10.734, 13.268], [13.015, -12.867, 11.852], [1.861, -6.422, 11.885], [5.58, -12.882, 11.861], [8.363, -14.476, 11.854], [0.929, -1.595, 11.883], [4.652, -8.05, 11.905], [-2.786, -4.819, 11.853], [4.649, -4.824, 11.888], [8.363, -11.273, 11.85], [10.372, -12.872, 11.853], [-0.78, -6.421, 11.869], [6.65, -6.44, 11.903], [9.686, -16.765, 11.852], [2.254, -3.878, 11.82], [5.967, -10.344, 11.856], [-1.465, -2.534, 11.876], [2.254, -8.964, 11.933], [9.687, -8.987, 11.865], [11.152, -10.728, 10.583], [-0.004, -4.284, 10.59], [3.706, -10.724, 10.607], [11.152, -15.016, 10.584], [0.019, -8.569, 10.602], [7.43, -8.578, 10.596], [9.289, -12.872, 9.332], [-1.859, -6.436, 9.332], [5.573, -6.436, 9.332], [10.219, -17.7, 9.332], [2.787, -4.828, 9.332], [6.503, -11.264, 9.332], [-0.929, -1.608, 9.332], [2.787, -8.044, 9.332], [6.503, -14.481, 9.332], [11.949, -12.872, 9.332], [0.801, -6.436, 9.332], [4.517, -12.872, 9.332], [8.889, -15.396, 9.332], [1.457, -2.524, 9.332], [5.173, -8.96, 9.332], [-2.259, -3.912, 9.332], [1.457, -10.348, 9.332], [8.889, -10.348, 9.332], [11.148, -15.017, 8.001], [-0.0, -8.581, 8.001], [7.432, -8.581, 8.001], [11.148, -10.727, 8.001], [0.001, -4.291, 8.001], [3.716, -10.727, 8.001], [12.989, -12.872, 6.938], [1.842, -6.436, 6.938], [5.557, -12.872, 6.938], [8.369, -14.496, 6.937], [0.937, -1.623, 6.937], [4.653, -8.059, 6.937], [-2.778, -4.812, 6.937], [4.653, -4.812, 6.937], [8.369, -11.248, 6.937], [10.355, -12.872, 6.653], [-0.793, -6.436, 6.653], [6.639, -6.436, 6.653], [9.686, -16.777, 6.653], [2.255, -3.905, 6.653], [5.971, -10.341, 6.653], [-1.462, -2.532, 6.656], [2.254, -8.968, 6.656], [9.686, -8.968, 6.656], [11.147, -10.726, 5.5], [-0.001, -4.29, 5.5], [3.715, -10.726, 5.5], [11.148, -15.017, 5.5], [0.0, -8.581, 5.5], [7.432, -8.581, 5.5], [11.27, -19.334, 16.843], [10.865, -23.458, 16.6], [14.153, -24.808, 16.851], [16.072, -27.119, 17.316], [18.989, -28.0, 16.568], [25.924, -27.83, 16.564], [14.94, -21.33, 16.602], [18.492, -23.755, 16.626], [18.579, -32.142, 16.835], [22.407, -30.1, 16.562], [10.794, -17.26, 19.541], [9.148, -20.487, 19.637], [12.542, -22.286, 19.615], [15.812, -24.226, 19.688], [19.138, -26.195, 19.683], [22.384, -28.113, 19.657], [10.476, -25.51, 19.652], [13.678, -27.4, 19.56], [17.336, -29.574, 19.611], [20.649, -31.49, 19.596], [11.698, -19.754, 22.033], [9.841, -22.972, 22.033], [13.185, -24.903, 22.033], [16.529, -26.834, 22.033], [19.874, -28.765, 22.033], [23.218, -30.696, 22.033], [15.043, -21.685, 22.033], [18.387, -23.616, 22.033], [18.016, -31.983, 22.033], [21.36, -33.914, 22.033], [10.955, -17.18, 24.649], [9.097, -20.398, 24.649], [12.442, -22.329, 24.649], [15.786, -24.259, 24.649], [19.13, -26.19, 24.649], [22.475, -28.121, 24.649], [10.584, -25.547, 24.649], [13.928, -27.478, 24.649], [17.272, -29.408, 24.649], [20.617, -31.339, 24.649]]}, "work_of_adhesion_is_capped": "The calculated work to part is larger than the metal's own work of cohesion, so the work of adhesion is the latter. The work to part is the interface's, and a margin of under about 0.1 J/m² doesn't settle which would break first.", "notes_on_the_results": {"warnings": ["The first layer's atoms have moved sideways against one another by 1.7 Å in rms, so that layer has turned or rearranged under the rest of the film, and the results are for that structure. In PET-MAD this placing takes 2.29 J/m² to part, against a median of 2.29 for all 16."]}, "run_times": ["search of a film's placings with PET-MAD (136 atoms): 174 s on 16 vCPUs (AMD EPYC).", "r²SCAN+rVV10 relaxation of a slab, 5 runs (40 to 136 atoms): 152 to 1,747 s each on 16 vCPUs (AMD EPYC, Intel Xeon)."]}